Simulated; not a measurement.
{"material": "amorphous In₃₃Ga₂₆Sn₂₂Zn₁₉ oxide", "nominal_atomic_percent": {"Ga": 10.34, "In": 13.12, "O": 60.24, "Sn": 8.75, "Zn": 7.55}, "how_its_cells_were_made": "The learned potential PET-MAD-S 1.6 cooled 6 melts of about 102 atoms (starting temperature 3500 to 4100 K) at 78 to 270 K/ps, with its pressure corrected to DFT's, to 45% of their starting temperature, and then to 300 K in a few ps. VASP, in r²SCAN+rVV10 without spin, then relaxed each glass's atoms and volume at 0 K. Springs kept the hot anions from pairing. So fast a quench leaves more disorder than a real glass has, and the composition may really crystallise or unmix.", "cell": "Number 5 of 6. One cell's values scatter about the glass's.", "atoms_in_the_cell": {"Ga": 11, "In": 13, "O": 62, "Sn": 9, "Zn": 8}, "structure": {"method": "A learned potential's quench, last relaxed in r²SCAN+rVV10 by our DFT code.", "cubic_cell_side_angstrom": 11.036, "positions_angstrom": {"Ga": [[10.49, 3.8, 2.77], [7.06, 2.67, 3.41], [6.14, 5.41, 9.2], [5.27, 9.49, 6.0], [8.64, 0.92, 1.89], [4.93, 1.23, 1.7], [5.73, 2.49, 8.32], [1.07, 6.99, 3.93], [11.01, 4.76, 5.45], [6.38, 10.99, 10.59], [1.53, 8.05, 1.31]], "In": [[8.08, 10.74, 5.15], [2.36, 4.88, 1.97], [4.19, 4.09, 5.24], [2.73, 6.09, 9.93], [7.49, 5.72, 3.37], [2.91, 0.76, 7.22], [4.32, 6.62, 3.74], [9.31, 7.31, 6.01], [9.41, 8.79, 2.9], [8.48, 1.05, 8.67], [5.26, 4.16, 0.76], [10.24, 6.27, 0.69], [2.27, 7.28, 6.69]], "O": [[4.09, 4.58, 3.16], [9.89, 10.6, 1.7], [2.56, 6.96, 2.65], [8.04, 10.2, 9.87], [0.87, 3.54, 1.57], [7.04, 5.73, 7.62], [3.63, 10.59, 5.66], [3.82, 2.62, 0.96], [0.75, 5.09, 3.68], [7.75, 2.87, 7.95], [8.83, 7.82, 0.86], [1.05, 3.58, 6.37], [9.9, 9.52, 5.05], [6.95, 8.67, 6.47], [6.49, 7.89, 9.4], [4.34, 8.21, 7.02], [10.56, 2.94, 4.4], [6.9, 0.97, 1.11], [9.54, 8.43, 7.67], [8.63, 7.24, 4.1], [9.92, 4.45, 10.61], [0.43, 8.95, 0.0], [7.74, 3.91, 4.53], [1.61, 3.13, 9.77], [6.92, 3.92, 1.98], [0.05, 7.67, 2.49], [1.65, 5.92, 8.22], [9.59, 1.44, 10.34], [1.24, 6.34, 0.45], [2.71, 11.0, 9.11], [9.35, 5.14, 6.24], [6.07, 9.36, 0.67], [3.2, 5.9, 5.44], [3.82, 2.21, 8.45], [9.08, 0.29, 6.88], [4.51, 6.08, 8.79], [4.5, 10.81, 2.88], [9.55, 2.53, 1.62], [3.78, 5.5, 0.54], [2.97, 8.24, 9.99], [1.53, 0.57, 3.63], [1.29, 1.08, 0.27], [6.34, 0.82, 8.9], [5.95, 5.88, 4.91], [1.36, 8.98, 7.49], [10.86, 10.54, 8.94], [5.79, 3.66, 9.77], [2.19, 9.63, 2.0], [7.59, 9.78, 3.27], [5.64, 3.32, 6.55], [4.73, 8.67, 4.22], [5.33, 2.17, 3.33], [0.93, 0.62, 6.49], [1.89, 8.47, 4.79], [6.13, 0.09, 5.7], [0.33, 6.65, 5.67], [6.14, 7.21, 2.23], [4.57, 0.41, 0.03], [3.16, 2.21, 5.41], [8.2, 1.27, 3.67], [9.29, 5.16, 2.24], [6.94, 5.63, 10.92]], "Sn": [[10.67, 10.04, 6.96], [1.13, 1.97, 5.04], [6.96, 7.59, 0.28], [11.01, 2.69, 10.97], [1.48, 9.48, 9.44], [3.04, 1.61, 10.33], [5.83, 9.27, 2.65], [7.59, 4.16, 6.5], [2.78, 9.96, 3.89]], "Zn": [[5.89, 6.93, 6.58], [9.87, 10.26, 10.67], [1.54, 4.03, 8.11], [8.37, 4.04, 0.67], [7.77, 8.93, 8.31], [4.78, 1.09, 4.79], [4.61, 8.09, 8.96], [0.85, 0.04, 1.81]]}}, "density": {"method": "The volume that VASP's r²SCAN+rVV10 gave after the learned potential's quench.", "known_error": "It was 4% from the measured density (root mean square) in 45 oxide glasses and dense films.", "g_per_cm3": 5.98}, "thermal_conductivity": {"method": "Calculated by the harmonic theory of Allen and Feldman, in r²SCAN+rVV10 without spin, by our plane-wave PAW DFT code. That relaxed the cell's atoms again at its volume, to 0.003 eV/Å, and found its force constants by perturbation theory, at 500 eV and Γ. They were interpolated to 4×4×4 wavevectors, with the long-ranged forces of the Born charges. A mode's diffusivity sums its couplings to the others by the heat flux, and we gave that sum's delta function a Gaussian's standard deviation of 0.99 meV, which is four spacings of the lower half of the modes. The modes have Bose–Einstein statistics, and the structure is frozen at every temperature. Anharmonicity, the long free paths of sound waves, any electrons' heat and a film's interfaces are left out.", "known_error": "It usually reads low, and it failed its check on films. For about 55 bulk oxide glasses at room temperature, it gave a median 0.8 of the measured value, and 0.65 to 1.1 for eight in ten. About a quarter of those were measured as diffusivities, which we multiplied by our own heat capacities. For 19 oxide and nitride films the median was 0.8 too, but that range was 0.5 to 1.6, and it predicted the changes between one laboratory's films no better than assuming none. In–Zn and In–Ga–Zn oxides read 0.45 to 0.75, and no oxide of Hf or Zr could be checked. Other temperatures are nearly unchecked, and the cold values can be much lower still, as Si₃N₄'s was at 100 K.", "at_300_k_w_per_m_k": 0.744, "along_x_y_and_z_at_300_k_w_per_m_k": [0.719, 0.743, 0.769], "by_temperature_w_per_m_k": {"100 K": 0.416, "150 K": 0.546, "200 K": 0.636, "250 K": 0.7, "300 K": 0.744, "400 K": 0.798, "500 K": 0.828, "600 K": 0.845}}, "dielectric_response": {"method": "Perturbation theory in r²SCAN+rVV10 by our DFT code, on a shifted 2×2×2 mesh, with the ions' part from the harmonic modes at Γ. One soft mode can dominate that part in a cell.", "known_error": "These weren't themselves checked against measurements. In 356 oxide cells both constants were a median 2% above those of a method in VASP, whose static constant erred by about 25% against measured oxides. That one was 1.6 to 1.8 times too high for five of nine films with much La or Zr, and only 0.4 to 0.6 of the four highest measured constants, those of Nb₂O₅, SrTa₂O₆, LaLuO₃ and a bismuth borate.", "electronic_dielectric_constant": 4.05, "static_dielectric_constant": 12.2, "mean_born_charges_e": {"Ga": 2.97, "In": 3.23, "O": -2.04, "Sn": 3.9, "Zn": 2.12}}, "notes_on_the_results": {"remarks": ["1 of the 6 melts showed Bragg peaks at first, and ended amorphous only when cooled again, faster."]}, "run_times": ["r²SCAN+rVV10 relaxation, perturbation theory with a field and Allen–Feldman sums in our DFT code (103 atoms): 842 s on 16 vCPUs (AMD EPYC)."]}